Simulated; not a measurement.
{"formula": "C8H28Cl8N4O2Sn", "space_group": "P-1", "property": "effective masses", "method": {"name": "r²SCAN+rVV10 without spin–orbit coupling or phonons, as the bare bands' conductivity masses, averaged over each edge's carriers at 300 K", "program": "The DFT code and BoltzTraP2 26.3.1"}, "notes": ["A carrier's mass is the harmonic mean over directions.", "The distance to the next band is the least at one k-point, among the states within 0.1 eV of the edge.", "A density-of-states mass gives the effective density of states at 300 K, and can lie under the conductivity mass where a band isn't parabolic.", "Coordinates of k are in the reciprocal axes of the conventional cell.", "The remaining notes are on the crystal's structure and ground state.", "In a crystal of molecules, the gap in r²SCAN+rVV10 was typically 35 to 45% narrower than by G₀W₀ in our tests."], "caution": "Some of these results are doubtful; see the notes after them.", "values": {"electron_mass_mₑ": 2.3, "electron_masses_by_direction_mₑ": {"at 3° from b": 0.96, "at 5° from the normal to the bc plane": 4.8, "at 6° from c": 12}, "electron_density_of_states_mass_mₑ": 2.5, "effective_density_of_conduction_states_at_300_K_per_cm3": 9.9e+19, "conduction_bottom_at": "Γ", "distance_to_the_next_conduction_band_eV": 2.78, "hole_mass_mₑ": 12, "hole_masses_by_direction_mₑ": {"at 6° from b": 6.9, "at 26° from [111]": 14, "at 12° from [10−1]": 23}, "hole_density_of_states_mass_mₑ": 9.4, "effective_density_of_valence_states_at_300_K_per_cm3": 7.2e+20, "valence_top_at": "zone-boundary point k = (0.5, 0, −0.5)", "distance_to_the_next_valence_band_eV": 0.0}, "structure": {"cell": {"a": 6.899, "b": 7.24, "c": 11.872, "alpha": 94.05, "beta": 100.26, "gamma": 116.38}, "sites": [["N", "2i", 0.2239, 0.1121, 0.5756], ["N", "2i", 0.2961, 0.6218, 0.1601], ["H", "2i", 0.0328, 0.9003, 0.348], ["H", "2i", 0.0715, 0.926, 0.6958], ["H", "2i", 0.1204, 0.5941, 0.395], ["H", "2i", 0.1082, 0.5776, 0.6764], ["H", "2i", 0.0996, 0.3004, 0.4975], ["H", "2i", 0.1654, 0.546, 0.1998], ["H", "2i", 0.2416, 0.6791, 0.091], ["H", "2i", 0.2846, 0.0081, 0.5529], ["H", "2i", 0.3015, 0.2673, 0.4347], ["H", "2i", 0.3406, 0.5158, 0.1265], ["H", "2i", 0.3306, 0.3739, 0.7046], ["H", "2i", 0.4025, 0.1027, 0.8024], ["H", "2i", 0.4146, 0.8852, 0.2871], ["H", "2i", 0.4763, 0.6103, 0.3808], ["Sn", "1a", 0, 0, 0], ["C", "2i", 0.0232, 0.9898, 0.6218], ["C", "2i", 0.1553, 0.189, 0.4697], ["C", "2i", 0.4053, 0.2887, 0.6654], ["C", "2i", 0.4835, 0.7968, 0.2457], ["O", "2i", 0.0309, 0.5346, 0.3152], ["Cl", "2i", 0.1955, 0.3062, 0.9118], ["Cl", "2i", 0.1992, 0.8249, 0.9284], ["Cl", "2i", 0.2951, 0.1642, 0.1783], ["Cl", "2i", 0.3348, 0.7467, 0.5561]], "relaxed_in": "r²SCAN+rVV10", "starting_structure": "a measured one from the Crystallography Open Database"}, "ground_state": {"method": "r²SCAN+rVV10", "program": "dft", "energy_above_hull_meV_per_atom": 93, "magnetic_order": "none"}, "notes_on_the_results": {"notes": ["The remaining notes are on the crystal's structure and ground state.", "Its volume ends 5% smaller than in the measured structure from which it began. The calculation leaves out thermal and zero-point expansion."], "on_the_method": {"known_error": "We have no test on crystals of molecules or on bands as narrow as its holes', whose masses depend strongly on the functional, and whose real carriers often hop as small polarons."}}, "run_times": {"this_property": ["r²SCAN+rVV10 single point with band energies, 5 runs (51 atoms, 24 k-points): from 16 s (bands at 260 k-points) to 73 s (bands at 302 k-points) on 16 vCPUs, summing to 2.6 min.", "BoltzTraP2, band interpolation and Boltzmann transport (51 atoms, 11 bands, 578 irreducible k-points): 10 s on 4 vCPUs (AMD EPYC).", "Together these used 43 vCPU-minutes."]}}